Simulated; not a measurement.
{"formula": "KIn2F7", "space_group": "Immm", "property": "effective masses", "method": {"name": "r²SCAN without spin–orbit coupling or phonons, as the bare bands' conductivity masses, averaged over each edge's carriers at 300 K", "program": "The DFT code and BoltzTraP2 26.3.1", "known_error": "We have no test on bands as narrow as its holes', whose masses depend strongly on the functional, and whose real carriers often hop as small polarons, while in our tests the electrons' masses of 12 semiconductors were 8% off HSE06's."}, "notes": ["A carrier's mass is the harmonic mean over directions.", "The distance to the next band is the least at one k-point, among the states within 0.1 eV of the edge.", "Values are capped at 50 mₑ. A heavier mass is only rough, and the interpolation's noise can make it far too light.", "The remaining notes are on the crystal's structure and ground state.", "The gap of a halide in r²SCAN is typically 25 to 35% too narrow, by our tests."], "values": {"electron_mass_mₑ": 0.51, "electron_masses_by_direction_mₑ": {"along a": 0.46, "along b": 0.52, "along c": 0.55}, "electron_density_of_states_mass_mₑ": 0.5, "effective_density_of_conduction_states_at_300_K_per_cm3": 8.9e+18, "conduction_bottom_at": "Γ", "distance_to_the_next_conduction_band_eV": 2.92, "hole_mass_mₑ": 7.4, "hole_masses_by_direction_mₑ": {"along a": 2.8, "along c": 20, "along b": "over 50"}, "hole_density_of_states_mass_mₑ": 18, "effective_density_of_valence_states_at_300_K_per_cm3": 1.8e+21, "valence_top_at": "Γ", "distance_to_the_next_valence_band_eV": 0.0}, "structure": {"cell": {"a": 6.662, "b": 8.186, "c": 10.788}, "sites": [["K", "2a", 0, 0, 0], ["K", "2d", 0.5, 0, 0.5], ["In", "8l", 0, 0.2465, 0.308], ["F", "4h", 0, 0.2004, 0.5], ["F", "4i", 0, 0, 0.2601], ["F", "4j", 0.5, 0, 0.1666], ["F", "16o", 0.1888, 0.2696, 0.1438]], "relaxed_in": "r²SCAN", "starting_structure": "a measured one from the Crystallography Open Database"}, "ground_state": {"method": "r²SCAN", "program": "dft", "energy_above_hull_meV_per_atom": 0, "magnetic_order": "none"}, "notes_on_the_results": {"notes": ["Holes, whose edge lies at Γ: 2.84 mₑ along a, 20.0 along c and 760 along b, with a harmonic mean of 7.44. Their density-of-states mass, with all bands and valleys, is 17.6 mₑ. At the edge's own wavevector, the next band lies 0.05 eV lower. Among the states within 0.1 eV of the edge, that vertical distance falls to zero.", "The remaining notes are on the crystal's structure and ground state.", "The crystal's relaxation began in space group P2_1/m with 40 atoms in the primitive cell, and ended within 0.03 Å of the higher symmetry of space group Immm."]}, "run_times": {"this_property": ["r²SCAN single point with band energies, 5 runs (20 atoms, 45 k-points): from 9 s (bands at 38 k-points) to 22 s (bands at 197 k-points) on 16 vCPUs (AMD EPYC), summing to 91 s.", "r²SCAN single point with band energies, 2 runs (20 atoms, 45 k-points): 8 s (bands at 1 k-point) and 12 s (bands at 4 k-points) on 4 vCPUs (AMD EPYC).", "BoltzTraP2, band interpolation and Boltzmann transport (20 atoms, 7 bands, 445 irreducible k-points): 13 s on 4 vCPUs (AMD EPYC).", "Together these used 26 vCPU-minutes."]}}